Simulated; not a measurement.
{"material": "amorphous B₀.₅Ba₀.₅O₀.₉₁N₀.₂₃ on GaN", "family": "amorphous insulators on GaN and silicon carbide", "design": {"channel": "GaN", "host": "Ba", "guest": "B", "share": 0.5, "nitrogen": 0.2}, "what": "one cell of amorphous B₀.₅Ba₀.₅O₀.₉₁N₀.₂₃", "formula": "Ba26B26N12O47", "method": "Quenched from the melt with the learned potential PET-MAD, which also gave the vibrations, and relaxed with its cell in r²SCAN (our DFT code). The gap with vibrations is from one snapshot, so its difference from the gap at rest is noisy. A gap is at Γ. It passes over one filled level for every 20 anions, and up to as many empty ones that are spread over fewer than ten atoms. The optical permittivity is from r²SCAN in VASP.", "check_against_measurements": {"summary": "Barriers for holes were compared with 18 photoemission values from three groups, mostly of simple oxides on GaN. A change of insulator within one group's values was 0.63 eV off, against 1.03 eV for predicting no change, but among the metal oxides alone it was hardly better than predicting no change. Barriers for electrons failed the same check (1.6 eV off, no better than no change), and oxynitrides, the interface's own dipole and the other properties are unchecked.", "properties": {"barrier for holes": {"bar": "missed, with an error in a change of 0.63 eV, where 0.5 was allowed and predicting no change gives 1.03", "least_change_taken_as_resolved": "0.65 eV"}}, "failed": {"barrier for electrons": "an error in a change of 1.63 eV, against a bar of 0.50 and 1.60 for predicting no change"}}, "known_limit": "Against 12 measured cases on GaN and SiC, ten of this method's conduction edges were within about 0.8 eV, as often high as low. MgO's was about 3 eV too low, and that of an oxide of Al and Ti 1.5 eV too high. So a change in the barrier for electrons between insulators was no better than predicting none.", "caveats": ["By our own rule, a cell is partly crystallised if its cations' strongest Bragg peak is over half a perfect crystal's. Glassy ones have 0.15 to 0.4 of it, and some lie between.", "The hybrid's gaps of these glasses can miss those of real films by about 2 eV either way. Silica's is 9.9 eV against a measured 8.9 (Afanas'ev and Stesmans, 2000), and MgO's barriers on GaN are 2.3 eV for holes and 0.1 for electrons, against a measured 1.2 and 2.8 (Supardan and colleagues, 2019)."], "quench_ps": 13.8, "partly_crystallised": false, "density_g_cm3": 3.947, "optical_permittivity_zz": 2.914, "gap_ev": {"r2scan": 3.118, "hse06": 4.004, "dielectric_dependent_pbe0": 5.473, "dielectric_dependent_pbe0_with_vibrations": 5.273}, "cations": {"B": {"anions_around": 2.538, "median_bond_angstrom": 1.355}, "Ba": {"anions_around": 6.231, "median_bond_angstrom": 2.766}}, "largest_force_left_ev_angstrom": 0.313, "structure_from_learned_potential": {"lattice_angstrom": [[12.893, 0.0, 0.0], [0.0, 12.893, 0.0], [0.0, 0.0, 12.893]], "sites_fractional": [["O", 0.0935, 0.9508, 0.8347], ["O", 0.6732, 0.8816, 0.2864], ["Ba", 0.3914, 0.2138, 0.5318], ["O", 0.5275, 0.6773, 0.0167], ["B", 0.1999, 0.3865, 0.3824], ["B", 0.4511, 0.79, 0.6112], ["B", 0.8856, 0.4492, 0.1302], ["B", 0.2074, 0.6221, 0.9767], ["O", 0.4948, 0.0418, 0.5926], ["Ba", 0.6829, 0.3222, 0.7644], ["N", 0.4954, 0.3866, 0.0396], ["B", 0.4156, 0.9788, 0.6141], ["Ba", 0.4111, 0.5841, 0.1452], ["O", 0.8434, 0.9351, 0.6067], ["O", 0.3415, 0.6213, 0.3959], ["Ba", 0.6044, 0.0716, 0.9168], ["B", 0.1304, 0.1206, 0.2748], ["O", 0.11, 0.0335, 0.5697], ["O", 0.2943, 0.029, 0.0173], ["B", 0.1737, 0.5161, 0.675], ["O", 0.8335, 0.3465, 0.4314], ["B", 0.3865, 0.691, 0.3393], ["O", 0.1895, 0.8051, 0.3361], ["B", 0.8765, 0.9794, 0.1335], ["O", 0.8581, 0.1783, 0.5063], ["O", 0.6956, 0.8824, 0.9182], ["B", 0.1587, 0.6069, 0.1659], ["Ba", 0.664, 0.5442, 0.0565], ["O", 0.139, 0.6926, 0.942], ["O", 0.4506, 0.7009, 0.6671], ["O", 0.8837, 0.079, 0.0957], ["O", 0.4683, 0.0193, 0.0854], ["N", 0.9044, 0.3498, 0.1399], ["B", 0.2078, 0.3148, 0.699], ["O", 0.0409, 0.141, 0.3321], ["O", 0.138, 0.1589, 0.1752], ["N", 0.8479, 0.97, 0.2467], ["O", 0.2074, 0.0597, 0.3174], ["O", 0.6056, 0.5699, 0.2305], ["B", 0.1231, 0.2342, 0.8634], ["Ba", 0.9743, 0.7139, 0.072], ["Ba", 0.3404, 0.404, 0.8884], ["Ba", 0.0903, 0.0002, 0.0411], ["Ba", 0.6197, 0.406, 0.3351], ["O", 0.0949, 0.5625, 0.2331], ["O", 0.1404, 0.6043, 0.6463], ["O", 0.0535, 0.2054, 0.9269], ["N", 0.4717, 0.3255, 0.7106], ["Ba", 0.0532, 0.7632, 0.7764], ["N", 0.4347, 0.7539, 0.2753], ["Ba", 0.9483, 0.0468, 0.7456], ["B", 0.4156, 0.3573, 0.1174], ["Ba", 0.356, 0.9159, 0.3805], ["O", 0.6532, 0.1575, 0.3637], ["O", 0.0962, 0.8466, 0.182], ["O", 0.4354, 0.369, 0.413], ["O", 0.4468, 0.1573, 0.8191], ["Ba", 0.3405, 0.1504, 0.1798], ["B", 0.4586, 0.2401, 0.764], ["O", 0.1228, 0.4215, 0.4326], ["Ba", 0.7031, 0.0794, 0.5948], ["B", 0.5749, 0.3263, 0.0088], ["B", 0.8065, 0.2736, 0.5048], ["O", 0.2098, 0.7008, 0.1813], ["N", 0.2111, 0.4271, 0.7057], ["O", 0.8247, 0.6845, 0.464], ["Ba", 0.1282, 0.632, 0.4281], ["O", 0.9091, 0.6329, 0.8771], ["N", 0.3082, 0.0093, 0.5845], ["O", 0.1781, 0.5606, 0.0687], ["B", 0.3848, 0.3583, 0.319], ["B", 0.7596, 0.9246, 0.2691], ["O", 0.6158, 0.5318, 0.492], ["O", 0.2159, 0.2619, 0.6097], ["B", 0.7666, 0.8699, 0.8514], ["O", 0.4234, 0.8847, 0.6692], ["O", 0.9028, 0.896, 0.0763], ["Ba", 0.049, 0.2372, 0.5], ["B", 0.1656, 0.789, 0.2347], ["B", 0.8466, 0.8499, 0.6668], ["Ba", 0.854, 0.1911, 0.2793], ["B", 0.8971, 0.7367, 0.5181], ["B", 0.2077, 0.0202, 0.5765], ["B", 0.5626, 0.1238, 0.3512], ["O", 0.7314, 0.2938, 0.5779], ["O", 0.4244, 0.9263, 0.9329], ["N", 0.6553, 0.2748, 0.9734], ["Ba", 0.6248, 0.7033, 0.3887], ["B", 0.3941, 0.9903, 0.0135], ["O", 0.4713, 0.8007, 0.5093], ["N", 0.2703, 0.345, 0.3224], ["Ba", 0.4277, 0.7403, 0.8612], ["N", 0.1959, 0.257, 0.7975], ["N", 0.4425, 0.3558, 0.2245], ["O", 0.8752, 0.7526, 0.6285], ["Ba", 0.4396, 0.5266, 0.56], ["B", 0.857, 0.5664, 0.8288], ["Ba", 0.2779, 0.026, 0.8154], ["O", 0.4694, 0.0943, 0.3449], ["O", 0.3166, 0.3383, 0.079], ["Ba", 0.854, 0.228, 0.9798], ["Ba", 0.5579, 0.8383, 0.1156], ["O", 0.3015, 0.597, 0.9372], ["O", 0.761, 0.1392, 0.7896], ["Ba", 0.0275, 0.9313, 0.3755], ["Ba", 0.1208, 0.3607, 0.1499], ["Ba", 0.7887, 0.5106, 0.5543], ["O", 0.8035, 0.4989, 0.7815], ["O", 0.9921, 0.7665, 0.4848], ["O", 0.8642, 0.5456, 0.114], ["N", 0.8382, 0.8587, 0.7796]]}, "structure_after_r2scan": {"lattice_angstrom": [[12.452, 0.151, -0.21], [0.151, 12.661, -0.394], [-0.21, -0.394, 12.751]], "sites_fractional": [["O", 0.0686, 0.9618, 0.8391], ["O", 0.6271, 0.9111, 0.3072], ["Ba", 0.4053, 0.2243, 0.5419], ["O", 0.5316, 0.7007, 1.0], ["B", 0.2079, 0.3606, 0.3811], ["B", 0.5065, 0.8093, 0.6063], ["B", 0.8643, 0.4294, 0.1367], ["B", 0.1957, 0.6776, 0.9607], ["O", 0.4947, 0.0586, 0.6544], ["Ba", 0.7068, 0.3121, 0.751], ["N", 0.471, 0.4125, 0.0396], ["B", 0.4219, 0.9829, 0.6305], ["Ba", 0.4442, 0.6153, 0.1629], ["O", 0.8112, 0.8585, 0.5189], ["O", 0.337, 0.598, 0.4768], ["Ba", 0.5639, 0.0926, 0.8597], ["B", 0.1471, 0.0984, 0.2791], ["O", 0.1186, 0.014, 0.5831], ["O", 0.2839, 0.0396, 0.0116], ["B", 0.1342, 0.486, 0.6685], ["O", 0.8699, 0.2945, 0.4951], ["B", 0.392, 0.6499, 0.4137], ["O", 0.1863, 0.8089, 0.3602], ["B", 0.8498, 0.9537, 0.1464], ["O", 0.8766, 0.1107, 0.5227], ["O", 0.6423, 0.8812, 0.8604], ["B", 0.1885, 0.6425, 0.1458], ["Ba", 0.6683, 0.549, 0.0162], ["O", 0.113, 0.7474, 0.9777], ["O", 0.5252, 0.714, 0.6458], ["O", 0.8961, 0.0415, 0.1125], ["O", 0.4749, 0.0249, 0.052], ["N", 0.86, 0.3456, 0.1908], ["B", 0.1872, 0.3, 0.7221], ["O", 0.0735, 0.0963, 0.3586], ["O", 0.1239, 0.1642, 0.1975], ["N", 0.8191, 0.9587, 0.2601], ["O", 0.2394, 0.0369, 0.2803], ["O", 0.645, 0.5905, 0.2024], ["B", 0.0704, 0.283, 0.8949], ["Ba", 0.9496, 0.6999, 0.091], ["Ba", 0.2981, 0.4423, 0.9079], ["Ba", 0.0972, 0.9634, 0.0511], ["Ba", 0.6519, 0.4116, 0.2992], ["O", 0.122, 0.5842, 0.1968], ["O", 0.0743, 0.5596, 0.6342], ["O", 0.0108, 0.2884, 0.9739], ["N", 0.4962, 0.3519, 0.7074], ["Ba", 0.0622, 0.7619, 0.7718], ["N", 0.4507, 0.7, 0.3514], ["Ba", 0.9176, 0.0365, 0.7283], ["B", 0.3994, 0.3826, 0.1252], ["Ba", 0.3797, 0.9018, 0.3709], ["O", 0.6606, 0.1798, 0.2912], ["O", 0.0613, 0.8353, 0.2161], ["O", 0.4781, 0.3688, 0.4179], ["O", 0.3956, 0.2415, 0.8368], ["Ba", 0.3467, 0.1604, 0.1738], ["B", 0.4467, 0.2971, 0.7741], ["O", 0.1113, 0.3919, 0.3999], ["Ba", 0.6703, 0.0118, 0.536], ["B", 0.5508, 0.35, 0.9984], ["B", 0.8186, 0.2075, 0.5297], ["O", 0.2271, 0.7391, 0.1866], ["N", 0.1961, 0.4103, 0.7028], ["O", 0.925, 0.6554, 0.4495], ["Ba", 0.1344, 0.6212, 0.4254], ["O", 0.8997, 0.65, 0.874], ["N", 0.3242, 0.0058, 0.5684], ["O", 0.2268, 0.6094, 0.0449], ["B", 0.4087, 0.3646, 0.3326], ["B", 0.7218, 0.935, 0.2856], ["O", 0.6799, 0.5279, 0.4712], ["O", 0.2246, 0.2223, 0.6554], ["B", 0.7055, 0.8699, 0.7842], ["O", 0.434, 0.8805, 0.6654], ["O", 0.8272, 0.8653, 0.0845], ["Ba", 0.0652, 0.2174, 0.5191], ["B", 0.1555, 0.7986, 0.2577], ["B", 0.8139, 0.8157, 0.6136], ["Ba", 0.8855, 0.1684, 0.2924], ["B", 0.9483, 0.7176, 0.537], ["B", 0.2193, 0.0052, 0.5719], ["B", 0.5785, 0.145, 0.3304], ["O", 0.7178, 0.2134, 0.5688], ["O", 0.4015, 0.9566, 0.8873], ["N", 0.6359, 0.304, 0.9553], ["Ba", 0.6698, 0.7066, 0.3929], ["B", 0.3859, 0.0037, 0.9863], ["O", 0.5454, 0.8504, 0.5199], ["N", 0.2998, 0.3222, 0.3504], ["Ba", 0.4347, 0.7591, 0.8323], ["N", 0.1355, 0.2725, 0.8174], ["N", 0.4421, 0.3879, 0.2303], ["O", 0.874, 0.7204, 0.6242], ["Ba", 0.5132, 0.5164, 0.5722], ["B", 0.857, 0.577, 0.8173], ["Ba", 0.2364, 0.0684, 0.807], ["O", 0.4968, 0.1085, 0.3708], ["O", 0.2953, 0.3561, 0.0931], ["Ba", 0.8212, 0.2024, 0.0079], ["Ba", 0.6127, 0.8643, 0.0673], ["O", 0.2468, 0.6585, 0.8691], ["O", 0.7744, 0.1389, 0.8213], ["Ba", 0.9977, 0.9135, 0.4124], ["Ba", 0.1014, 0.3653, 0.165], ["Ba", 0.8556, 0.4967, 0.5471], ["O", 0.8118, 0.5023, 0.7637], ["O", 0.0393, 0.7723, 0.5557], ["O", 0.8751, 0.5071, 0.0773], ["N", 0.7701, 0.8711, 0.7054]]}, "run_times": ["r²SCAN and HSE06 on the channel's crystal in our DFT code (4 atoms): 11 s on 16 vCPUs (Intel Xeon).", "melt, quench and vibrations of the glass with PET-MAD, 6 runs (111 atoms): 1,633 to 2,477 s each on 4 vCPUs (AMD EPYC).", "r²SCAN relaxation of the glass in our DFT code, 6 runs (111 atoms): 252 to 804 s each on 16 vCPUs (AMD EPYC, Intel Xeon).", "levels of the glass in our DFT code, once with HSE06 and twice with dielectric-dependent PBE0, 6 runs (111 atoms): 382 to 798 s each on 16 vCPUs (Intel Xeon).", "melt and quench of the insulator on the channel with PET-MAD, 10 runs (296 atoms): 1,240 to 1,896 s each on 16 vCPUs (AMD EPYC).", "r²SCAN relaxation of the stack in our DFT code, 10 runs (386 atoms): 571 to 1,729 s each on 16 vCPUs (AMD EPYC, Intel Xeon)."]}